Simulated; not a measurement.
{"formula": "CsYCdBr6", "space_group": "P312", "property": "spin–orbit splittings at the band edges", "method": {"name": "r²SCAN with spin–orbit coupling", "program": "dft", "known_error": "In our tests on 11 semiconductors with no atom heavier than tellurium, r²SCAN's split-off energies were typically 5% under the measured ones (in Carrier and Wei, arXiv:cond-mat/0403409), while its gaps are usually too narrow, and its spin splittings have had only one test against measurement (Sakano et al., arXiv:1205.3005)."}, "notes": ["The bands, and so the gap, were made self-consistent with spin–orbit coupling, with no atom moved.", "Coordinates of k are in the reciprocal axes of the conventional cell.", "The remaining notes are on the crystal's structure and ground state.", "The gap of a halide in r²SCAN+rVV10 is typically 25 to 35% too narrow, by our tests."], "values": {"r²SCAN_gap_without_the_coupling_eV": 4.01, "r²SCAN_gap_with_the_coupling_eV": 3.9, "valence_top_at": "near k = (0, 0, 0.17)", "conduction_bottom_at": "Γ", "valence_spin_splitting_meV": 3, "valence_spin_splitting_coefficient_α_eV_Å": "under 0.05", "conduction_spin_splitting_meV": 0, "conduction_spin_splitting_coefficient_α_eV_Å": "under 0.05"}, "structure": {"cell": {"a": 7.17, "c": 7.988}, "sites": [["Cs", "1a", 0, 0, 0], ["Y", "1d", "1/3", "2/3", 0.5], ["Cd", "1f", "2/3", "1/3", 0.5], ["Br", "6l", -0.002, 0.3696, 0.7029]], "relaxed_in": "r²SCAN+rVV10", "starting_structure": "a calculated one from the Alexandria database"}, "ground_state": {"method": "r²SCAN+rVV10", "program": "dft", "energy_above_hull_meV_per_atom": 46, "magnetic_order": "none"}, "notes_on_the_results": {"notes": ["Without the coupling, neither edge is a threefold level that lies clear of the other bands, so no split-off energy is given.", "Spins at the valence edge: the band's two branches lie 3.1 meV apart. The edge lies 0.131 Å⁻¹ from Γ, where time reversal makes them meet, and 1.8 meV higher than the band there. Near Γ they have no splitting that is linear in k, or one with a coefficient under 0.05 eV Å. The fit gives about 0.019, which is too small to be resolved here.", "Spins at the conduction edge: the band's two branches lie within 1 meV of each other. Near Γ they have no splitting that is linear in k, or one with a coefficient under 0.05 eV Å. The fit gives about 0.035, which is too small to be resolved here."]}, "run_times": {"this_property": ["r²SCAN single point, 2 runs (9 atoms): 6 s (48 k-points) and 11 s (150 k-points) on 4 vCPUs (AMD EPYC).", "r²SCAN single point with band energies, 2 runs (9 atoms, 48 k-points): 8 s (bands at 9 k-points) and 11 s (bands at 33 k-points) on 4 vCPUs (AMD EPYC).", "r²SCAN+SOC single point with band energies (9 atoms, 48 k-points, with a search for the band edges over many further k-points): 35 s on 16 vCPUs (Intel Xeon).", "Together these used 12 vCPU-minutes."]}}